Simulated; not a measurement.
{"formula": "Sr3Ag7Al2", "space_group": "R-3m", "property": "optical response and colour of a metal", "method": {"name": "r²SCAN", "program": "dft", "known_error": "In our tests on 21 metals, its reflectance near 633 nm missed the measured one by 4 percentage points in the median, but by 19 to 28 in copper, TiN and AuAl₂, and in an earlier test by 38 in VN."}, "notes": ["The spectrum is that of independent particles, without local fields or spin–orbit coupling. The free electrons' damping isn't calculated, but taken as 0.1 eV. The transitions between bands are smeared by 0.1 eV, and their lifetimes, which would smooth peaks and dips, are left out.", "A reflectance is a flat surface's at normal incidence, and the colour is that of its mirror reflection in daylight. They and ε are means over polarisations. The film is free-standing and has that mean ε, and the sunlight is AM1.5G. The sphere is far smaller than the wavelength, and a value for a range is a mean over photon energy.", "r²SCAN puts the filled d bands of Ag too high, so any transitions from them begin too low, in a true metal by some tenths of an eV.", "The lowest plasmon is taken as the first energy at which ε₁ rises through zero with an ε₂ under 2, or under 5 if that zero is sharp. The strongest peak of energy loss can lie far higher. Over 8 eV ε₁ often grazes zero, so the plasmon can be many eV wide, and another zero could have counted. Its energy hasn't been tested against measurement."], "values": {"unscreened_plasma_energy_of_free_electrons_eV": 3.49, "least_unscreened_plasma_energy_over_polarisations_eV": 3.41, "polarisation_of_plasmon_and_onset": "none, as they are those of the mean ε", "lowest_plasmon_eV": 8.47, "interband_onset_eV": null, "reflectance_percent": {"450 nm": 68, "550 nm": 73, "633 nm": 77, "650 nm": 77}, "permittivity_at_633_nm": {"ε1": -15, "ε2": 10}, "interband_ε2": {"0.5 eV": 172, "0.75 eV": 82, "1 eV": 36, "1.25 eV": 25, "1.5 eV": 18, "2 eV": 9.0, "3 eV": 3.3, "5 eV": 4.3}, "plasmonic_quality_−ε1/ε2_at_633_nm": 1.5, "colour_CIELAB": {"L*": 89, "a*": 1, "b*": 4, "C*": 5}, "sunlight_absorbed_by_an_opaque_piece_percent": 24, "daylight_through_a_10_nm_film_percent": 40, "width_of_hyperbolic_range_eV": 0.0, "absorption_of_a_small_sphere_in_water_um2_per_um3": {"400 to 700 nm": 34, "700 to 1350 nm": 3.5}, "mean_interband_ε2_from_800_to_2500_nm": 57}, "structure": {"cell": {"a": 5.865, "c": 26.922}, "sites": [["Sr", "3a", 0, 0, 0], ["Sr", "6c", 0, 0, 0.1426], ["Ag", "3b", 0, 0, 0.5], ["Ag", "18h", 0.1657, 0.8343, 0.4112], ["Al", "6c", 0, 0, 0.3316]], "relaxed_in": "r²SCAN", "starting_structure": "a calculated one from the Alexandria database"}, "ground_state": {"method": "r²SCAN", "program": "dft", "energy_above_hull_meV_per_atom": 74, "magnetic_order": "none"}, "notes_on_the_results": {"notes": ["The free electrons' plasma energy is 3.49 eV (3.4 across c and 3.7 along c). The mean ε₁ first rises through zero at 4.50 eV, but with an ε₂ of 3.6 that is too damped to count as a plasmon. With such a loss a zero counts only if its width is under a fifth of its energy, and this one's width is 2.29 eV. The lowest zero that is sharp, or has little loss, is the plasmon at 8.47 eV.", "Up to 8 eV, the mean ε₂ of the transitions between bands has a local peak of 4.4 at 4.9 eV. It is already over 1 at 0.3 eV, the lowest energy that is looked at, so no onset is given. A clear window, in which it stays under 1 just above the plasmon, is looked for only where the plasmon lies under 5 eV.", "At 633 nm, depending on the polarisation, it reflects 76% across c and 81% along c, a contrast of 5 points.", "Between 0.5 and 5 eV, a small sphere of it in water absorbs with its most prominent peak at 3.19 eV, where its cross-section for each volume is 107 μm² per μm³ and ε is −3.0 + 3.0i for the polarisation that absorbs most. The sphere's plasmon needs ε₁ near −3.5 and a small ε₂.", "From 4.02 eV to 4.23 eV, ε₁ is negative for one polarisation and positive for another, and that is the widest of several such stretches. But to count as hyperbolic it has to be larger in size than ε₂ in both, and no such range is 0.05 eV wide. Within that stretch it comes nearest at 4.12 eV, where ε is 0.20 + 3.8i across c and −0.64 + 3.3i along c."]}, "run_times": {"this_property": ["r²SCAN single point with independent-particle optics (12 atoms, 256 k-points, 178 bands, k·p interpolation between the k-points): 1.9 min on 4 vCPUs (Intel Xeon)."]}}